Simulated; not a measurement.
{"formula": "Tl3SBr", "space_group": "C2/m", "property": "refractive index and optical absorption", "method": {"name": "r²SCAN+rVV10 by independent particles, moved to HSE06's gap, without excitons, local fields, phonons or spin–orbit coupling", "program": "dft", "known_error": "In our tests on 54 crystals with direct gaps over 1.2 eV, it missed the refractive index measured below the gap by 3% on average, while Abbe numbers were about a quarter too high, and absorption near the edge was often only half the measured."}, "notes": ["If p, d or f levels of Tl form a band edge, spin–orbit coupling mixes them, which can brighten a weak or forbidden transition, though not one that parity forbids, and can shrink the spread between polarisations.", "In our tests on five halides of Tl or Pb, HSE06's gap with the coupling was 0.4 to 1.0 eV narrower than the measured one.", "Coordinates of k are in the reciprocal axes of the conventional cell.", "The remaining notes are on the crystal's structure and ground state.", "Without spin–orbit coupling, a narrow gap in r²SCAN+rVV10 of a compound of Sb, Te, Hg or Tl can be too wide as well as too narrow.", "With spin–orbit coupling a gap in r²SCAN+rVV10 is usually too narrow, so it needn't be nearer the real one than the gap without."], "caution": "Some of these results are doubtful; see the notes after them.", "structure": {"cell": {"a": 12.4, "b": 4.191, "c": 12.447, "beta": 104.17}, "sites": [["Tl", "4i", 0.1065, 0, 0.176], ["Tl", "4i", 0.1277, 0, 0.6075], ["Tl", "4i", 0.3868, 0, 0.0745], ["S", "4i", 0.2277, 0, 0.8452], ["Br", "4i", 0.4291, 0, 0.631]], "relaxed_in": "r²SCAN+rVV10", "starting_structure": "a calculated one from the Alexandria database"}, "values": {"refractive_index_at_long_wavelengths": 2.93, "electronic_permittivity": 8.6, "refractive_index_at_589_nm": 3.57, "refractive_index_at_589_nm_by_polarisation": {"at 40° from a": 3.31, "at 26° from c": 3.45, "along b": 3.91}, "birefringence_at_long_wavelengths": 0.286, "birefringence_at_589_nm": 0.601, "abbe_number": null, "onset_of_direct_absorption_at_1_per_μm_eV": 1.54, "onset_above_band_gap_eV": 0.56, "onset_of_direct_absorption_at_10_per_μm_eV": 2.14, "direct_absorption_at_589_nm_per_μm": 8.1, "efficiency_of_an_ideal_solar_cell_0.5_μm_thick_by_direct_absorption_percent": 17.4}, "ground_state": {"method": "r²SCAN+rVV10", "program": "dft", "energy_above_hull_meV_per_atom": 59, "magnetic_order": "none"}, "notes_on_the_results": {"notes": ["Every transition is moved up by 0.23 eV, which makes the least direct gap 1.49 eV, as in HSE06. The band gap in HSE06 is 0.98 eV, and without phonons nothing is absorbed between the two.", "The transition across r²SCAN+rVV10's least direct gap, at a point near k = (1, 0.37, −0.5), is weak: its Kane energy 2|p|²/m is 0.86 eV, as a mean over polarisations. The first transition at that point whose mean Kane energy is 1 eV or more lies 0.58 eV higher.", "Some polarisation reaches 1 per μm at 1.49 eV, and at 2.09 eV all of them do, a spread of 0.59 eV. The first polarisation lies at 5° from a and the last perpendicular to the ab plane, 87° apart.", "Up to 8 eV, the mean ε₂, smoothed by 0.1 eV, has a peak of 11 at 3.9 eV.", "Light of 589 nm lies above the direct gap, so the index there is the real part of a complex one, which we haven't tested and which can change fast with the wavelength. The mean index rises by 0.1853 from 656 to 486 nm, for an Abbe number of 13.9, which doesn't count, since the crystal absorbs at or near those wavelengths.", "Sunlight (AM1.5G) offers 49.6 mA/cm² above the band gap of 0.98 eV, of which a film 500 nm thick on a mirror, with no reflection at its front, absorbs 28.1 by direct transitions. With only the radiative loss of a perfect absorber with that gap, a film's efficiency would be 17.4%. With so indirect a gap a real film also absorbs with a phonon's help, as silicon does, and could be far more efficient.", "Spin–orbit coupling, which is left out, narrows the least direct gap by 0.13 eV, and may move the onsets by as much.", "The onsets share the error of HSE06's gap. In our tests on 27 semiconductors to which it gave under 1 eV, HSE06 missed the measured gap by 0.2 eV on average."]}, "run_times": {"this_property": ["HSE06 single point with band energies (10 atoms, 81 k-points, bands at 7 k-points): 41 s on 16 vCPUs (Intel Xeon).", "r²SCAN+rVV10 single point with independent-particle optics (10 atoms, 120 k-points, 60-point k-mesh for the optics, 107 bands, k·p interpolation between the k-points): 2.5 min on 4 vCPUs (Intel Xeon).", "r²SCAN+rVV10 single point with independent-particle optics (10 atoms, 120 k-points, 1 k-point for the optics, 17 empty bands): 14 s on 16 vCPUs (Intel Xeon).", "Together these used 25 vCPU-minutes."]}}